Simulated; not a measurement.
{"formula": "Y5In", "space_group": "Amm2", "property": "altermagnetism and spin splitting", "method": {"name": "r²SCAN", "program": "dft", "known_error": "Its classing of a given order agreed with a second analysis for all 137 antiferromagnets in our tests, so it is as sure as the calculated order and structure."}, "notes": ["The remaining notes are on the crystal's structure and ground state.", "r²SCAN can give a metal moments that are too large, or that the real one lacks, and can choose the wrong order."], "caution": "The crystal's structure or ground state is in some doubt; see the notes after the results.", "structure": {"cell": {"a": 5.579, "b": 3.646, "c": 18.276}, "sites": [["Y", "2a", 0, 0, 0], ["Y", "2a", 0, 0, 0.3218], ["Y", "2a", 0, 0, 0.6564], ["Y", "2b", 0.5, 0, 0.2052], ["Y", "2b", 0.5, 0, 0.8792], ["In", "2b", 0.5, 0, 0.5477]], "relaxed_in": "r²SCAN", "starting_structure": "a calculated one from the Alexandria database"}, "values": {"is_altermagnet": false, "largest_spin_moment_within_a_sphere_μB": 0.31}, "ground_state": {"method": "r²SCAN", "program": "dft", "energy_above_hull_meV_per_atom": 94, "magnetic_order": "antiferromagnetic"}, "notes_on_the_results": {"notes": ["In the calculated order, spins are parallel out to 4.67 Å, and opposed in half of the Y1–Y1 pairs at 5.58 Å and in none of the Y1–Y4 pairs at 5.93 Å. An element's sites are numbered as they come in the structure. The real crystal's pattern can be another.", "It isn't an altermagnet, since a translation takes one spin's atoms to the other's, which makes the two spins' bands the same at every k-point. None of the orders that were searched is one.", "The remaining notes are on the crystal's structure and ground state.", "Another structure of this formula, one from Alexandria in space group Cmmm, lies 27 meV per atom below the crystal.", "In its magnetic order, a distortion shifts atoms by up to 0.02 Å, which is averaged out in the structure that is given."]}}